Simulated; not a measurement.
{"formula": "Cu4HfS4", "space_group": "I-42m", "property": "electronic permittivity and Born charges", "method": {"name": "HSE06 perturbation theory, with the ions held, on the structure from r²SCAN", "program": "dft", "known_error": "In our tests of HSE06 on 19 crystals without moments, the electronic permittivity was typically 2% from the measured one, and at worst 35% too low."}, "notes": ["The indices and the reflectance, at normal incidence, hold well below the gap and above the vibrations, and the polarisability is by Clausius and Mossotti's relation. A single permittivity is a mean over directions, and the single index and the reflectance follow from the mean electronic permittivity. The principal indices are listed lowest first, and the birefringence is their spread.", "Tensors have x along a and y in the plane of a and b, and a Born tensor is that of the atom at its site's listed position, with a row for each direction of the field. An element's sites are numbered in the structure's order.", "The structure's stability wasn't tested in HSE06.", "The values leave out spin–orbit coupling.", "The remaining notes are on the crystal's structure and ground state.", "r²SCAN puts Cu's and Ag's filled d levels too high, so such a compound's gap is typically 0.6 to 1.1 eV too narrow, and can close."], "structure": {"cell": {"a": 5.525, "c": 10.73}, "sites": [["Cu", "4c", 0, 0.5, 0], ["Cu", "4e", 0, 0, 0.2596], ["Hf", "2a", 0, 0, 0], ["S", "8i", 0.2501, 0.2501, 0.3724]], "relaxed_in": "r²SCAN", "starting_structure": "a calculated one from the Alexandria database"}, "values": {"electronic_permittivity": 6.53, "refractive_index": 2.56, "principal_refractive_indices": [2.536, 2.565, 2.565], "birefringence": 0.03, "reflectance_below_the_gap": 0.191, "electronic_polarisability_Å3_per_formula_unit": 25.3, "electronic_permittivity_tensor": [[6.58, 0, 0], [0, 6.58, 0], [0, 0, 6.43]], "born_charges_e": [{"site": "Cu1", "mean": 0.53, "tensor": [[0.71, 0, 0], [0, 0.23, 0], [0, 0, 0.66]]}, {"site": "Cu2", "mean": 0.8, "tensor": [[0.87, 0.01, 0], [0.01, 0.87, 0], [0, 0, 0.66]]}, {"site": "Hf", "mean": 2.9, "tensor": [[2.95, 0, 0], [0, 2.95, 0], [0, 0, 2.81]]}, {"site": "S", "mean": -1.39, "tensor": [[-1.41, -0.44, -0.48], [-0.44, -1.41, -0.48], [-0.39, -0.39, -1.36]]}]}, "ground_state": {"method": "r²SCAN", "program": "dft", "energy_above_hull_meV_per_atom": 57, "magnetic_order": "none"}, "run_times": {"this_property": ["HSE06 single point (9 atoms, 32 k-points): 15 s on 16 vCPUs (Intel Xeon).", "HSE06 DFPT permittivity and Born charges with their ground state (9 atoms, 32 k-points, further k-points of its own for the field's response): 80 s on 16 vCPUs (Intel Xeon).", "Together these used 25 vCPU-minutes."]}}